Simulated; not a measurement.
{"formula": "CaPuBr6", "space_group": "R-3", "property": "relaxed structure and formation energy", "method": {"name": "r²SCAN+rVV10", "program": "dft", "known_error": "On compounds of Pa to Cm in our tests, with or without rVV10, it missed over 50 measured formation enthalpies by 0.07 to 0.08 eV per atom and 147 volumes by 2.2% on average."}, "notes": ["A learned potential took the relaxation's first steps, and DFT finished it. No distortion of lower symmetry was looked for, except any that an order of spins or orbitals brings, so the crystal may be unstable against one.", "The values with spin–orbit coupling rest on a further run, with no atom moved and the spins started along c. All the others leave it out. With Pa to Cm we haven't tested the coupling's effect on the formation energy against measurement, and it can differ much between functionals and between programs.", "The hull is built from a list of measured and predicted phases of these elements, in the same method. Most of those were relaxed by a learned potential and then loosely by DFT, which in a few left the potential's cell as it was.", "In our tests the cohesive energies of Th to Cm missed by up to 1 eV per atom.", "The density takes Pu's mass number as 244.", "The formation energy is relative to fcc Ca, distorted δ-Pu (not its usual form, antiferromagnetic in r²SCAN+rVV10, unlike the real metal) and solid Br₂.", "Our list of phases has no other structure of this formula, so none was compared.", "A partly filled 5f shell has several states in r²SCAN, and a calculation can end in one that is up to 0.1 eV per atom above the lowest, with another gap and another ranking of the magnetic orders.", "The moments on plutonium are the spins alone, without the orbital moment, which opposes the spin and is usually as large or larger. The real moments on plutonium, and their order, may be quite different, or they may vanish.", "Plutonium has no stable isotope, so this crystal is radioactive.", "r²SCAN+rVV10 can choose the wrong magnetic order, or give one to a crystal that really has none."], "caution": "Some of these results are doubtful; see the notes after them.", "structure": {"cell": {"a": 6.828, "c": 19.542}, "sites": [["Ca", "3a", 0, 0, 0], ["Pu", "3b", 0, 0, 0.5], ["Br", "18f", -0.0163, 0.3187, 0.5829]], "relaxed_in": "r²SCAN+rVV10", "before_relaxation": {"source": "a calculated one from the Alexandria database", "space_group": "R-3", "cell": {"a": 7.109, "c": 19.589}, "sites": [["Ca", "3a", 0, 0, 0], ["Pu", "3b", 0, 0, 0.5], ["Br", "18f", 0.0007, 0.3187, 0.582]]}}, "values": {"formation_energy_eV_per_atom": -1.83, "energy_above_hull_meV_per_atom": 21, "cohesive_energy_eV_per_atom": 3.68, "band_gap_eV": 0.82, "gap_is_direct": false, "least_direct_gap_eV": 0.97, "density_g_per_cm3": 4.82, "volume_Å3_per_atom": 32.88, "magnetic_order": "ferromagnetic", "kind_of_order_is_decided_in_this_method": false, "net_moment_μB_per_formula_unit": 4.0, "formation_energy_with_spin_orbit_eV_per_atom": -1.844, "band_gap_with_spin_orbit_eV": 0.89, "dimensions_of_bonding": 3, "is_polar": false, "nearest_neighbours_Å": {"Pu–Br": 2.76, "Ca–Br": 2.89}, "neighbours": {"Ca": "6 Br at 2.89 Å [CaBr₆ octahedron]", "Pu": "6 Br at 2.76 Å [PuBr₆ octahedron]", "Br": "1 Pu at 2.76 Å and 1 Ca at 2.89 Å"}, "lowest_mixture_of_other_formulas": [{"formula": "PuBr4", "space_group": "C2/c", "share_of_atoms": 0.625, "formation_energy_eV_per_atom": -1.583, "structure_is_by_analogy": true}, {"formula": "CaBr2", "space_group": "R-3m", "share_of_atoms": 0.375, "formation_energy_eV_per_atom": -2.298, "structure_is_from": "Alexandria"}], "energy_above_that_mixture_meV_per_atom": 21}, "notes_on_the_results": {"notes": ["Through its 6 Br, Ca shares corners with 6 Pu. Through its 6 Br, Pu shares corners with 6 Ca.", "The CaBr₂ in the mixture lies 7 meV per atom below a measured form, which is in space group Pnnm (COD 4031227).", "The magnetic order is undecided, since the lowest states are too close to rank with confidence.", "The gap depends on the order: in r²SCAN+rVV10 and on the same k-points, another state, with opposed spins and no net moment, has a gap that is 0.11 eV wider.", "The band gap is indirect, from Γ to the zone-boundary point k = (0, 0, 1.5). Both edges of the gap belong to the majority spin. The least direct gap within one spin lies at Γ. r²SCAN puts the filled 5f levels of plutonium too high and the empty ones too low, so the real gap may be much wider than r²SCAN's, as it was by 1.5 to 2 eV in our tests of three dioxides. Here k is in the reciprocal axes of the conventional cell."]}, "run_times": {"relaxation_and_ground_state": ["The learned potential PET-OMat, first guess at the structure, which DFT may not use (8 atoms): 11 s on 4 vCPUs (AMD EPYC).", "r²SCAN+rVV10 single point, 2 runs (8 atoms, spin-polarised): 51 s (4×4×4 k-mesh, light settings) and 1.8 min (50 k-points) on 4 vCPUs (Intel Xeon).", "r²SCAN+rVV10 single point, 6 runs (spin-polarised): from 19 s (16 atoms, 32 k-points, light settings) to 87 s (16 atoms, 100 k-points) on 16 vCPUs (Intel Xeon), summing to 3.6 min.", "r²SCAN+rVV10 relaxation (8 atoms, 4×4×4 k-mesh, spin-polarised, 6 steps): 61 s on 16 vCPUs (Intel Xeon).", "r²SCAN+rVV10 single point with band energies, 2 runs (8 atoms, 200 k-points, spin-polarised): 32 s (bands at 13 k-points) and 49 s (bands at 91 k-points) on 16 vCPUs.", "r²SCAN+rVV10 single point with band energies (8 atoms, 4×4×4 k-mesh, bands at 14 k-points, spin-polarised): 2.2 min on 4 vCPUs (Intel Xeon).", "r²SCAN+rVV10+SOC single point with band energies (8 atoms, 4×4×4 k-mesh, bands at 14 k-points): 78 s on 16 vCPUs (Intel Xeon).", "Together these used 2.3 vCPU-hours."]}}